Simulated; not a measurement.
{"formula": "GeTeSe", "space_group": "P1", "property": "one free layer's structure and bands, and the energy to peel it off the crystal", "method": {"name": "r²SCAN+rVV10, with HSE06 for the gap that is marked so", "program": "dft", "known_error": "In our tests its exfoliation energies lay within the wide scatter of measurements for three crystals and 35% under the one measurement for a fourth, the gaps of 11 monolayers were on average a fifth narrower than tunnelling spectra give on a substrate (which itself narrows them), and the ionisation energies of three dichalcogenides were within 0.15 eV of the usual values on a substrate, so that with the narrow gaps their affinities came out 0.4 to 0.6 eV too large, while wide-gap BN's ionisation energy was 1.5 eV too small. Those tests were all without HSE06."}, "notes": ["X lies along the layer's a, and Y along its b.", "The layer is polar, so its ionisation energies and affinities are for its lower face and then its upper one, by the heights in its structure.", "The layer's other figures leave out spin–orbit coupling.", "The shortest contact between the crystal's layers is Te–Se.", "The layer was relaxed with about 14 Å of vacuum between its images, keeping its symmetry, and wasn't tested for distortions or unstable vibrations. Its cell is converged to about 0.3% by its stress, with any steps made between relaxations in fixed cells.", "The space group and the ground state are the bulk crystal's, as are the sizes of the errors in the later notes, though their warnings about the method hold for the layer too.", "The remaining notes are on the crystal's structure and ground state.", "The ground state's two gaps alone don't show whether spin–orbit coupling has inverted the bands."], "caution": "Some of these results are doubtful; see the notes after them.", "structure": {"free_layer": {"layer_group_in_its_standard_setting": "p1", "cell": {"a": 3.836, "b": 6.489, "gamma": 90.08}, "columns": ["element", "x", "y", "height_Å"], "atoms": [["Ge", 0.0241, 0.0014, -0.941], ["Ge", 0.0552, 0.5309, 1.183], ["Te", 0.5222, 0.1388, -2.407], ["Te", 0.9319, 0.1409, 1.465], ["Se", 0.0579, 0.636, -1.068], ["Se", 0.5629, 0.6622, 2.407]], "relaxed_in": "r²SCAN+rVV10"}, "bulk_crystal": {"cell": {"a": 3.859, "b": 6.475, "c": 7.579, "alpha": 78.45, "beta": 77.23, "gamma": 89.78}, "sites": [["Ge", "1a", 0, 0, 0], ["Ge", "1a", 0.1815, 0.5385, 0.7189], ["Te", "1a", 0.0991, 0.9441, 0.6614], ["Te", "1a", 0.4134, 0.8053, 0.1977], ["Se", "1a", 0.0352, 0.3591, 0.0304], ["Se", "1a", 0.7622, 0.4308, 0.5564]], "relaxed_in": "r²SCAN+rVV10", "starting_structure": "a calculated one from the Alexandria database"}}, "values": {"exfoliation_energy_meV_per_Å2": 17.0, "exfoliation_energy_meV_per_atom": 71, "layer_band_gap_eV": 0.56, "layer_gap_is_direct": null, "layer_least_direct_gap_eV": 0.62, "layer_least_direct_gap_at": "Y", "layer_band_gap_hse06_eV": 0.98, "layer_band_gap_with_spin_orbit_eV": 0.59, "layer_ionisation_energy_eV": [4.9, 5.01], "layer_electron_affinity_eV": [4.34, 4.46], "layer_step_in_vacuum_level_eV": 0.11, "layer_magnetic_order": "none", "layer_thickness_between_outermost_nuclei_Å": 4.81, "layer_strain_when_freed_percent": {"least": -0.6, "greatest": 0.2}, "layer_spacing_in_the_crystal_Å": 7.24, "shortest_contact_between_layers_Å": 3.74}, "ground_state": {"method": "r²SCAN+rVV10", "program": "dft", "energy_above_hull_meV_per_atom": 65, "magnetic_order": "none"}, "notes_on_the_results": {"notes": ["The layer's gap comes out indirect, with its valence top at Y and its conduction bottom at S, but by under 0.1 eV, too little for the method to settle.", "In HSE06, by the DFT code, at the same positions and without spin–orbit coupling or a dipole correction, the layer's gap is 0.98 eV, direct or nearly so. The crystal's gap in HSE06 is 0.71 eV.", "In the DFT code's r²SCAN+rVV10, with no dipole correction, the layer's gap is 0.59 eV with spin–orbit coupling and 0.56 eV without.", "The remaining notes are on the crystal's structure and ground state.", "In r²SCAN+rVV10, a gap as narrow as this crystal's is often half the real one, or less."]}, "run_times": {"this_property": ["r²SCAN+rVV10 single point, 7 runs (6 atoms, 200 k-points): 9 to 14 s each on 16 vCPUs (AMD EPYC), summing to 77 s.", "r²SCAN+rVV10 single point, 4 runs (6 atoms): from 18 s (200 k-points) to 23 s (40 k-points, cell with vacuum) on 4 vCPUs (AMD EPYC), summing to 81 s.", "r²SCAN+rVV10 relaxation in a fixed cell, 5 runs (6 atoms, 40 k-points, cell with vacuum): from 13 s (5 steps) to 16 s (7 steps) on 16 vCPUs (AMD EPYC), summing to 70 s.", "r²SCAN+rVV10 single point with band energies, 2 runs (6 atoms, 40 k-points, bands at 126 k-points, cell with vacuum): 18 to 24 s each on 16 vCPUs (AMD EPYC).", "r²SCAN+rVV10 single point with band energies, 2 runs (6 atoms, 40 k-points, bands at 21 k-points, cell with vacuum): 21 to 25 s each on 4 vCPUs (AMD EPYC).", "HSE06 single point with band energies (6 atoms, 30 k-points, bands at 2 k-points): 35 s on 32 vCPUs (AMD EPYC).", "HSE06 single point with band energies (6 atoms, 84 k-points, bands at 6 k-points): 49 s on 16 vCPUs (AMD EPYC).", "r²SCAN+rVV10+SOC single point with band energies (6 atoms, 24 k-points, bands at 11 k-points, cell with vacuum): 18 s on 16 vCPUs (AMD EPYC).", "Together these used 95 vCPU-minutes."]}}